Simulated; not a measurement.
{"formula": "CaSb4Te7", "space_group": "P-3m1", "property": "effective masses", "method": {"name": "r²SCAN+rVV10 without spin–orbit coupling or phonons, as the bare bands' conductivity masses, averaged over each edge's carriers at 300 K", "program": "The DFT code and BoltzTraP2 26.3.1", "known_error": "In our tests on two lead chalcogenides, of whose gaps spin–orbit coupling takes much, masses without it were about four times the measured ones or more."}, "notes": ["A carrier's mass is the harmonic mean over directions.", "The distance to the next band is the least at one k-point, among the states within 0.1 eV of the edge.", "The remaining notes are on the crystal's structure and ground state.", "Without spin–orbit coupling, a narrow gap in r²SCAN+rVV10 of a compound of Sb, Te, Hg or Tl can be too wide as well as too narrow.", "With spin–orbit coupling a gap in r²SCAN+rVV10 is usually too narrow, so it needn't be nearer the real one than the gap without."], "caution": "Some of these results are doubtful; see the notes after them.", "structure": {"cell": {"a": 4.317, "c": 24.433}, "sites": [["Ca", "1a", 0, 0, 0], ["Sb", "2d", "1/3", "2/3", 0.1604], ["Sb", "2d", "1/3", "2/3", 0.4197], ["Te", "1b", 0, 0, 0.5], ["Te", "2c", 0, 0, 0.2282], ["Te", "2d", "1/3", "2/3", 0.6491], ["Te", "2d", "1/3", "2/3", 0.9218]], "relaxed_in": "r²SCAN+rVV10", "starting_structure": "a calculated one, made by putting other elements into a structure from the Materials Project or the Crystallography Open Database and relaxing it with the learned potential PET-OMat"}, "values": {"electron_mass_mₑ": 0.45, "electron_masses_by_direction_mₑ": {"in the ab plane": 0.34, "along c": 1.5}, "electron_density_of_states_mass_mₑ": 0.41, "effective_density_of_conduction_states_at_300_K_per_cm3": 6.6e+18, "conduction_bottom_at": "Γ", "distance_to_the_next_conduction_band_eV": 0.05, "hole_mass_mₑ": 0.22, "hole_masses_by_direction_mₑ": {"in the ab plane": 0.17, "along c": 0.57}, "hole_density_of_states_mass_mₑ": 0.2, "effective_density_of_valence_states_at_300_K_per_cm3": 2.3e+18, "valence_top_at": "Γ", "distance_to_the_next_valence_band_eV": 0.19}, "ground_state": {"method": "r²SCAN+rVV10", "program": "dft", "energy_above_hull_meV_per_atom": 21, "magnetic_order": "none"}, "notes_on_the_results": {"notes": ["Spin–orbit coupling, which is left out, takes much of HSE06's gap, so the real masses may be far from these, and even several times lighter.", "Spin–orbit coupling may invert these bands, which would make these masses false."]}, "run_times": {"this_property": ["r²SCAN+rVV10 single point with band energies, 6 runs (12 atoms, 98 k-points): from 10 s (bands at 28 k-points) to 29 s (bands at 320 k-points) on 16 vCPUs (AMD EPYC), summing to 1.8 min.", "BoltzTraP2, band interpolation and Boltzmann transport (12 atoms, 6 bands, 270 irreducible k-points): 16 s on 4 vCPUs (AMD EPYC).", "Together these used 30 vCPU-minutes."]}}